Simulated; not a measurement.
{"formula": "AgIn0.625Ga0.375Se2", "space_group": "I-42d", "property": "random alloy", "of": {"alloy": "AgIn1-xGaxSe2", "x": 0.375}, "method": {"name": "r²SCAN+rVV10 on a special quasirandom cell of 96 atoms, at 0 K and without the entropy of mixing; the gap is HSE06's without spin–orbit coupling, self-consistent on one k-point, plus what a dense mesh adds in the end members, and with degenerate band edges averaged", "program": "The DFT code, and icet 4.0 for the arrangement", "known_error": "In our tests on 14 alloys of tetrahedral semiconductors, the gap (with spin–orbit coupling, where that was calculated) was on average 0.2 eV narrower than the measured one (mostly at low temperature); outside the nitrides the bowing was on average 0.1 eV off, and usually too small; and six alloys' interaction parameters lay on average 0.03 eV from those fitted to phase diagrams, usually above."}, "notes": ["The gap with spin–orbit coupling is HSE06's, less the 0.04 eV that the coupling takes from the end members' gaps in r²SCAN+rVV10, in proportion.", "The distances are means over each shared site's 4 nearest atoms.", "The formation energy is relative to fcc Ag, α-Ga, fcc In and trigonal Se."], "structure": {"cell": {"a": 6.066, "c": 11.465}, "sites": [["Ag", "4a", 0, 0, 0], [{"In": 0.625, "Ga": 0.375}, "4b", 0, 0, 0.5], ["Se", "8d", 0.2648, 0.25, 0.125]], "relaxed_in": "r²SCAN+rVV10", "starting_structure": "one between the relaxed AgInSe2 and AgGaSe2, both begun in the structure of AgInSe2, which is a measured one from the Crystallography Open Database"}, "values": {"band_gap_eV": 1.09, "band_gap_with_spin_orbit_eV": 1.05, "gap_type": "direct", "valence_top_at": "Γ", "conduction_bottom_at": "Γ", "bowing_at_this_x_eV": 0.13, "end_members_gaps_in_this_structure_eV": {"AgInSe2": 0.93, "AgGaSe2": 1.44}, "mixing_energy_meV_per_atom": 2.7, "interaction_parameter_eV_per_shared_site": 0.047, "formation_energy_eV_per_atom": -0.502, "density_g_per_cm3": 5.73, "volume_Å3_per_atom": 26.37, "volume_above_vegards_law_percent": -0.1, "mean_nearest_neighbour_distances_Å": {"In–Se": 2.59, "Ga–Se": 2.42}}, "ground_state": {"method": "r²SCAN+rVV10", "program": "dft", "energy_above_hull_meV_per_atom": 3}, "notes_on_the_results": {"notes": ["The structure is the supercell's average, in AgInSe2's symmetry, and the atoms lie up to 0.25 Å from its sites. A learned potential took the relaxation's first steps, and DFT finished it."]}, "run_times": {"this_property": ["r²SCAN+rVV10 single point, 5 runs (8 atoms): from 6 s (75 k-points, spin-polarised, light settings) to 20 s (200 k-points) on 4 vCPUs, summing to 59 s.", "r²SCAN+rVV10 relaxation (8 atoms, 75 k-points, 5 steps): 15 s on 4 vCPUs (Intel Xeon 6975P-C).", "r²SCAN+rVV10 single point with band energies, 3 runs (8 atoms, 5×5×5 k-mesh): from 12 s to 35 s (both of those: bands at 3 k-points) on 4 vCPUs, summing to 62 s.", "The learned potential PET-MAD, first guess at the structure, which DFT may not use (8 atoms): 15 s on 4 vCPUs (AMD EPYC).", "r²SCAN+rVV10 single point, 7 runs (8 atoms): from 11 s (75 k-points, spin-polarised) to 14 s (96 k-points) on 4 vCPUs (AMD EPYC), summing to 89 s.", "r²SCAN+rVV10 relaxation, 2 runs (8 atoms): 11 s (75 k-points, 4 steps) and 18 s (5×5×5 k-mesh, 5 steps) on 4 vCPUs (AMD EPYC).", "r²SCAN+rVV10 relaxation (96 atoms, 2×2×2 k-mesh, 4 steps): 3.6 min on 16 vCPUs (AMD EPYC).", "r²SCAN+rVV10 single point with band energies, 4 runs (8 atoms): from 8 s (12 k-points, bands at 3 k-points) to 18 s (147 k-points, bands at 70 k-points) on 4 vCPUs (AMD EPYC), summing to 46 s.", "r²SCAN+rVV10 single point with band energies (96 atoms, 1 k-point, bands at 1 k-point): 37 s on 16 vCPUs (AMD EPYC).", "The learned potential PET-MAD, relaxations of the shaken end members, with the choice of their supercell (96 atoms): 3.3 min on 4 vCPUs (AMD EPYC).", "HSE06 single point with band energies, 4 runs (8 atoms, bands at 3 k-points): from 22 s (12 k-points) to 28 s (75 k-points) on 16 vCPUs (AMD EPYC), summing to 1.7 min.", "icet and the learned potential PET-MAD, search for a special quasirandom structure, and its relaxation to start DFT from (96 atoms): 73 s on 4 vCPUs (AMD EPYC).", "r²SCAN+rVV10+SOC single point with band energies, 2 runs (8 atoms, 12 k-points, bands at 3 k-points): 23 to 26 s each on 4 vCPUs (AMD EPYC).", "HSE06 single point with unfolded bands (96 atoms, 1 k-point, bands at 1 k-point): 29 min on 32 vCPUs (AMD EPYC).", "Together these used 18 vCPU-hours.", "Its runs, timed or not, include those on its pure end members."]}}